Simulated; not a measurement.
{"material": "amorphous Ta₀.₆Mg₀.₄O₁.₉ on Si", "family": "amorphous insulators on silicon, germanium and other cubic channels", "design": {"channel": "Si", "host": "Ta", "guest": "Mg", "share": 0.4, "nitrogen": 0}, "what": "one cell of amorphous Ta₀.₆Mg₀.₄O₁.₉", "formula": "Mg15Ta22O70", "method": "Quenched from the melt with the learned potential PET-MAD, which also gave the vibrations, and relaxed with its cell in r²SCAN (our DFT code). The gap with vibrations is from one snapshot, so its difference from the gap at rest is noisy. A gap is at Γ. It passes over one filled level for every 20 anions, and up to as many empty ones that are spread over fewer than ten atoms. The optical permittivity is from r²SCAN in VASP.", "check_against_measurements": {"summary": "This method failed its check, against internal photoemission from one group on 12 channels and photoemission from seven groups on silicon. Between channels, a change in the insulator's conduction edge over the channel's valence edge was 0.68 eV off (root mean square), where 0.5 was allowed and predicting no change gives 0.70. A change of insulator was 0.69 eV off for electrons, against 0.64, and 0.87 for holes, against 0.92. Without silica, both were about twice as far off as predicting no change. Against internal photoemission, the conduction edges of insulators other than silica lay 0.5 eV too low on silicon, on average, and 0.5 eV too high on germanium. Barriers for holes were 0.7 eV too high on average, and Al₂O₃'s and HfO₂'s on silicon 0.9 to 2.3 eV too high. Nine of the alloy channels weren't compared, SiGe among them. The channel's gap, which the barrier for electrons subtracts, is unchecked, as are the density, the permittivity and the bonds.", "properties": {}}, "caveats": ["By our own rule, a cell is partly crystallised if its cations' strongest Bragg peak is over half a perfect crystal's. Glassy ones have 0.15 to 0.4 of it, and some lie between.", "The hybrid's gaps of these glasses can miss those of real films by about 2 eV either way. Silica's is 9.9 eV against a measured 8.9 (Afanas'ev and Stesmans, 2000)."], "quench_ps": 14.7, "partly_crystallised": false, "density_g_cm3": 6.022, "optical_permittivity_zz": 3.442, "gap_ev": {"r2scan": 4.291, "hse06": 5.396, "dielectric_dependent_pbe0": 6.557, "dielectric_dependent_pbe0_with_vibrations": 6.404}, "cations": {"Mg": {"anions_around": 4.867, "median_bond_angstrom": 2.034}, "Ta": {"anions_around": 5.591, "median_bond_angstrom": 1.958}}, "largest_force_left_ev_angstrom": 0.033, "structure_from_learned_potential": {"lattice_angstrom": [[11.477, 0.0, 0.0], [0.0, 11.477, 0.0], [0.0, 0.0, 11.477]], "sites_fractional": [["O", 0.8869, 0.5018, 0.3971], ["Ta", 0.0391, 0.184, 0.373], ["O", 0.6846, 0.3182, 0.4717], ["O", 0.8614, 0.5289, 0.8276], ["Mg", 0.7354, 0.6016, 0.4782], ["Mg", 0.6426, 0.162, 0.7432], ["Mg", 0.9665, 0.0314, 0.0972], ["Ta", 0.5751, 0.3856, 0.3635], ["Ta", 0.8518, 0.5442, 0.2401], ["Ta", 0.8908, 0.2153, 0.8471], ["O", 0.1768, 0.4737, 0.7101], ["O", 0.5388, 0.3694, 0.0294], ["O", 0.8999, 0.7456, 0.949], ["O", 0.3937, 0.9963, 0.3325], ["O", 0.0944, 0.0744, 0.4859], ["O", 0.5038, 0.8625, 0.6992], ["O", 0.9056, 0.2393, 0.4507], ["Ta", 0.8291, 0.3504, 0.5523], ["O", 0.6273, 0.5382, 0.8359], ["O", 0.0177, 0.911, 0.7733], ["O", 0.4508, 0.2809, 0.4286], ["O", 0.299, 0.1816, 0.5411], ["O", 0.4015, 0.8287, 0.1506], ["Mg", 0.4005, 0.0135, 0.7153], ["O", 0.7855, 0.0899, 0.8172], ["O", 0.2684, 0.0258, 0.0998], ["O", 0.9971, 0.1204, 0.2359], ["O", 0.5393, 0.8535, 0.4745], ["O", 0.3249, 0.9471, 0.5756], ["O", 0.6627, 0.5226, 0.3479], ["O", 0.7427, 0.9637, 0.611], ["O", 0.3777, 0.7271, 0.3755], ["Ta", 0.5766, 0.8831, 0.8525], ["Ta", 0.6678, 0.0133, 0.1422], ["Ta", 0.5878, 0.5055, 0.6834], ["O", 0.7691, 0.303, 0.9299], ["O", 0.2941, 0.6707, 0.5997], ["O", 0.9576, 0.8464, 0.3518], ["O", 0.76, 0.7665, 0.4819], ["Ta", 0.4746, 0.8374, 0.3126], ["O", 0.5417, 0.0388, 0.8396], ["Ta", 0.1111, 0.0533, 0.8555], ["O", 0.6156, 0.304, 0.235], ["O", 0.1357, 0.7654, 0.1744], ["O", 0.8102, 0.6994, 0.2289], ["O", 0.3242, 0.4042, 0.9573], ["O", 0.5694, 0.3305, 0.7101], ["Ta", 0.6571, 0.8292, 0.5944], ["Mg", 0.063, 0.4809, 0.4491], ["O", 0.4334, 0.4656, 0.2825], ["Ta", 0.0988, 0.7808, 0.3297], ["Ta", 0.3753, 0.4295, 0.1294], ["Mg", 0.2775, 0.3048, 0.3954], ["O", 0.9895, 0.5494, 0.1663], ["O", 0.2586, 0.4602, 0.4755], ["Ta", 0.0015, 0.5016, 0.7668], ["Ta", 0.4379, 0.2708, 0.6019], ["O", 0.0802, 0.9414, 0.9835], ["Mg", 0.1258, 0.5941, 0.0679], ["O", 0.4699, 0.4538, 0.5569], ["O", 0.7734, 0.442, 0.1329], ["Ta", 0.5208, 0.7221, 0.0724], ["Ta", 0.0391, 0.7817, 0.8746], ["O", 0.1699, 0.7302, 0.9569], ["O", 0.0385, 0.6676, 0.757], ["O", 0.7052, 0.8023, 0.7784], ["Ta", 0.6871, 0.3185, 0.0738], ["Mg", 0.8002, 0.7838, 0.0795], ["O", 0.4499, 0.5767, 0.0553], ["O", 0.3456, 0.2715, 0.1678], ["Mg", 0.7926, 0.8431, 0.3289], ["O", 0.1111, 0.4872, 0.917], ["O", 0.671, 0.6875, 0.0167], ["O", 0.2354, 0.1476, 0.3214], ["Ta", 0.3126, 0.5187, 0.6264], ["Mg", 0.8817, 0.9974, 0.7042], ["O", 0.9689, 0.447, 0.6034], ["Mg", 0.2313, 0.8589, 0.0651], ["Mg", 0.4803, 0.481, 0.906], ["Mg", 0.3986, 0.794, 0.5661], ["O", 0.1249, 0.6307, 0.3894], ["O", 0.0145, 0.3342, 0.8094], ["O", 0.4624, 0.7898, 0.9252], ["O", 0.1065, 0.3324, 0.3663], ["Mg", 0.2919, 0.5767, 0.3454], ["O", 0.5115, 0.0823, 0.144], ["O", 0.2456, 0.5146, 0.1696], ["Ta", 0.3563, 0.1045, 0.1994], ["O", 0.5762, 0.7317, 0.2313], ["O", 0.8091, 0.2644, 0.6834], ["O", 0.1846, 0.2064, 0.8945], ["O", 0.3266, 0.3229, 0.7201], ["Mg", 0.7551, 0.6507, 0.8703], ["O", 0.7394, 0.4881, 0.6051], ["O", 0.735, 0.1607, 0.1102], ["O", 0.6318, 0.9043, 0.0232], ["O", 0.004, 0.1208, 0.7431], ["Ta", 0.2558, 0.0354, 0.4611], ["O", 0.5062, 0.1301, 0.6365], ["O", 0.1983, 0.8941, 0.3868], ["Ta", 0.2069, 0.3599, 0.8487], ["O", 0.5992, 0.6575, 0.6079], ["O", 0.6429, 0.9403, 0.2865], ["O", 0.8254, 0.9411, 0.1427], ["O", 0.4248, 0.5362, 0.7537], ["O", 0.9716, 0.1429, 0.9674], ["O", 0.251, 0.0043, 0.8016]]}, "structure_after_r2scan": {"lattice_angstrom": [[11.364, -0.007, 0.17], [-0.007, 11.58, -0.141], [0.17, -0.141, 11.456]], "sites_fractional": [["O", 0.8893, 0.5119, 0.3962], ["Ta", 0.0434, 0.1861, 0.3688], ["O", 0.6821, 0.3236, 0.4754], ["O", 0.861, 0.5278, 0.8365], ["Mg", 0.7426, 0.5994, 0.4818], ["Mg", 0.6432, 0.1608, 0.7408], ["Mg", 0.966, 0.0321, 0.096], ["Ta", 0.5753, 0.3906, 0.3679], ["Ta", 0.8503, 0.5475, 0.2398], ["Ta", 0.8916, 0.2097, 0.8441], ["O", 0.1788, 0.4693, 0.712], ["O", 0.5386, 0.3685, 0.0344], ["O", 0.8995, 0.7473, 0.9449], ["O", 0.3896, 0.9988, 0.3347], ["O", 0.0873, 0.0792, 0.4863], ["O", 0.5001, 0.8619, 0.7001], ["O", 0.9041, 0.2431, 0.4456], ["Ta", 0.83, 0.3488, 0.5557], ["O", 0.6254, 0.5395, 0.837], ["O", 0.0215, 0.9076, 0.7708], ["O", 0.4508, 0.2795, 0.4258], ["O", 0.2979, 0.1833, 0.5422], ["O", 0.3991, 0.8305, 0.1547], ["Mg", 0.4042, 0.0145, 0.7145], ["O", 0.7858, 0.0866, 0.8115], ["O", 0.2706, 0.0257, 0.0993], ["O", 0.0007, 0.1229, 0.2316], ["O", 0.5375, 0.8536, 0.4755], ["O", 0.3194, 0.9513, 0.5778], ["O", 0.6663, 0.5241, 0.3493], ["O", 0.7438, 0.9592, 0.6094], ["O", 0.373, 0.7316, 0.3824], ["Ta", 0.5755, 0.8876, 0.8536], ["Ta", 0.6718, 0.0173, 0.1423], ["Ta", 0.5884, 0.5064, 0.6842], ["O", 0.7678, 0.2985, 0.9283], ["O", 0.2945, 0.6707, 0.6089], ["O", 0.9554, 0.8416, 0.3493], ["O", 0.7586, 0.7635, 0.4777], ["Ta", 0.4731, 0.8388, 0.314], ["O", 0.5387, 0.0412, 0.8354], ["Ta", 0.1112, 0.05, 0.8553], ["O", 0.6198, 0.3052, 0.2391], ["O", 0.1431, 0.7636, 0.1735], ["O", 0.8049, 0.6992, 0.2235], ["O", 0.322, 0.3973, 0.9603], ["O", 0.5678, 0.3326, 0.71], ["Ta", 0.6546, 0.8271, 0.5933], ["Mg", 0.0616, 0.4848, 0.4475], ["O", 0.4354, 0.4658, 0.2827], ["Ta", 0.0997, 0.7794, 0.3293], ["Ta", 0.3746, 0.4252, 0.1315], ["Mg", 0.2785, 0.3073, 0.3963], ["O", 0.9911, 0.5536, 0.1656], ["O", 0.2604, 0.464, 0.4752], ["Ta", 0.0019, 0.4974, 0.7714], ["Ta", 0.4414, 0.2683, 0.5986], ["O", 0.0801, 0.94, 0.9826], ["Mg", 0.1303, 0.596, 0.0674], ["O", 0.4738, 0.4527, 0.5546], ["O", 0.7764, 0.4419, 0.1307], ["Ta", 0.5117, 0.7178, 0.073], ["Ta", 0.0419, 0.7798, 0.8703], ["O", 0.1709, 0.7296, 0.9527], ["O", 0.039, 0.6619, 0.7547], ["O", 0.7025, 0.8016, 0.7753], ["Ta", 0.6885, 0.3179, 0.0766], ["Mg", 0.8005, 0.7863, 0.0788], ["O", 0.4448, 0.573, 0.0511], ["O", 0.3427, 0.2707, 0.1745], ["Mg", 0.7895, 0.8429, 0.3264], ["O", 0.1091, 0.4868, 0.9177], ["O", 0.6657, 0.7014, 0.013], ["O", 0.2308, 0.1478, 0.3255], ["Ta", 0.3135, 0.5198, 0.627], ["Mg", 0.8863, 0.9924, 0.6982], ["O", 0.9706, 0.4423, 0.6044], ["Mg", 0.2334, 0.8598, 0.0606], ["Mg", 0.4797, 0.4705, 0.9047], ["Mg", 0.3905, 0.7977, 0.5647], ["O", 0.1261, 0.6333, 0.391], ["O", 0.0154, 0.3303, 0.8087], ["O", 0.4603, 0.8001, 0.9338], ["O", 0.1082, 0.3352, 0.3663], ["Mg", 0.2941, 0.5789, 0.3468], ["O", 0.5142, 0.0859, 0.148], ["O", 0.2453, 0.514, 0.1722], ["Ta", 0.3554, 0.1044, 0.2014], ["O", 0.5659, 0.7232, 0.2306], ["O", 0.8088, 0.2609, 0.6837], ["O", 0.1838, 0.2043, 0.8922], ["O", 0.3277, 0.3193, 0.7205], ["Mg", 0.753, 0.6543, 0.8676], ["O", 0.7453, 0.4899, 0.6096], ["O", 0.742, 0.1624, 0.1116], ["O", 0.6461, 0.9243, 0.0104], ["O", 0.0088, 0.1158, 0.7402], ["Ta", 0.2512, 0.037, 0.4645], ["O", 0.51, 0.1297, 0.6311], ["O", 0.1931, 0.8949, 0.3913], ["Ta", 0.2068, 0.3559, 0.8487], ["O", 0.6012, 0.6553, 0.6088], ["O", 0.6355, 0.9335, 0.2808], ["O", 0.8277, 0.9407, 0.1496], ["O", 0.4227, 0.532, 0.756], ["O", 0.9697, 0.1386, 0.9641], ["O", 0.2555, 0.0006, 0.8066]]}, "run_times": ["r²SCAN and HSE06 on the channel's crystal in our DFT code (8 atoms): 26 s on 16 vCPUs (Intel Xeon).", "melt, quench and vibrations of the glass with PET-MAD, 6 runs (107 atoms): 2,184 to 2,443 s each on 4 vCPUs (AMD EPYC).", "r²SCAN relaxation of the glass in our DFT code, 6 runs (107 atoms): 145 to 549 s each on 16 vCPUs (AMD EPYC, Intel Xeon).", "levels of the glass in our DFT code, once with HSE06 and twice with dielectric-dependent PBE0, 6 runs (107 atoms): 219 to 254 s each on 16 vCPUs (AMD EPYC).", "melt and quench of the insulator on the channel with PET-MAD, 10 runs (220 atoms): 977 to 1,294 s each on 16 vCPUs (AMD EPYC).", "r²SCAN relaxation of the stack in our DFT code, 10 runs (220 atoms): 113 to 414 s each on 16 vCPUs (AMD EPYC, Intel Xeon)."]}